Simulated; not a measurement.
{"material": "Lu5NiPb3", "space_group": "P6_3/mcm (193)", "method": "Plane-wave PAW DFT in our DFT code, on a perfect, fully ordered crystal, which may really be disordered, or stable only at another pressure or temperature. The main method, r²SCAN, relaxed it at 0 K within its space group, and searched its primitive cell for a lower electronic or magnetic state. Its Fermi surface is in r²SCAN, PBEsol, LAK (the meta-GGA of Lebeda, Aschebrock and Kümmel), HSE06 and r²SCAN with spin–orbit coupling, all from that structure and any moments, with no further search. Spin–orbit coupling is left out unless it's named. The interpolated bands were cut into sheets at a row of energies, for a thermal mean at 295 K, and Chambers's formula was summed over the electrons' semiclassical orbits on them, without magnetic breakdown. Except in any section on phonons, the scattering isn't calculated. Every state is assumed to have either the same mean free path λ or the same relaxation time, whose size then cancels from the weak-field Hall coefficient. In r²SCAN, PBEsol, LAK, HSE06 and r²SCAN with spin–orbit coupling the sheets are the program's coarser ones, since the run with the usual ones failed. The Hall tensors for assumed scattering in r²SCAN, PBEsol, LAK, HSE06 and r²SCAN with spin–orbit coupling, at 295 K, and any bands' parts of them, come instead from further runs, in which our own code summed the weak-field limit of Chambers's formula over the sheets' triangles, with no orbits. Those sheets were cut at the usual accuracy.", "definitions": "The Hall tensor R is that of E = (R B) × J, and is negative for electrons. Its mean is a third of its trace. The Hall density is 1/|eR|, from that mean, and counts the carriers only for a single round pocket. ρλ is the resistivity times an equal path, and its mean is that of the mean conductivity. The Hall mobility is the size of the mean R over the mean resistivity, so in an anisotropic metal it mixes directions. It's left out where the anisotropy is extreme, or puts it above the mobility for every choice of axes. The ballistic conductance is per area of the named plane. x lies along a, y in the plane of a and b, and z at right angles to both.", "tests": "Our tests, as shares of a Hall tensor's largest component (or of 0.5e-10 m³/C, if that is more), for assumed scattering: in the main method, finer meshes and sheets moved about 4,000 metals' tensors at 0 K by a median 0.3%, about one in 100 by over 10%, and the worst by 56%. Our own sum over the triangles stands in for the orbits where the usual sheets failed, where ρλ differs over tenfold between directions, or where the tensors at 0 and 295 K lie very far apart. In PBEsol, VASP with BoltzTraP2 repeated 131 cells of up to 8 atoms within a median 2.5% for equal paths and 5% for equal times, though a tenth were over about 20% off, and the worst 73%. The finer settings moved the mean transverse magnetoresistance at 100 T nm by a median 0.3% of itself and up to 20%, where it's over 0.001%. HSE06's k-mesh is twice as coarse as the others', and neither it nor the phonons' meshes were tested.", "lab_check": "Our Hall coefficients missed their lab check, which was fixed beforehand for equal paths. In 15 nonmagnetic compounds at room temperature, two of them silicides and none an aluminide, the main method's differed from the measured ones by a median 59%, with one sign wrong, and 5 of 14 elements' signs were wrong too. For equal times the compounds' differed by 57%, with no sign wrong. With the phonons' own scattering they differed by 39%, with no sign wrong, in the 14 that gave a value. Most of the measurements are of films or were read off figures, and three doubtful ones were left out. Other studies of three of our worst misses, which we looked for only afterwards, differ from those used by up to tenfold and lie nearer to ours, so these figures may overstate our errors up to twofold.", "doubts": ["Some of these results are doubtful; see the notes after them."], "with_the_phonons'_scattering": "Its phonons weren't calculated, so its stability is unchecked too.", "Hall_coefficient_at_295_K_for_assumed_scattering_1e-10_m3_C": {"r²SCAN": {"equal_mean_free_paths": {"field along a": -6.58, "field along c": -2.38, "mean": -5.18}, "equal_relaxation_times": {"field along a": -4.32, "field along c": -1.89, "mean": -3.51}}, "PBEsol": {"equal_mean_free_paths": {"field along a": -5.88, "field along c": -3.08, "mean": -4.94}, "equal_relaxation_times": {"field along a": -5.9, "field along c": -5.44, "mean": -5.74}}, "LAK": {"equal_mean_free_paths": {"field along a": -6.24, "field along c": -3.47, "mean": -5.31}, "equal_relaxation_times": {"field along a": -3.71, "field along c": -4.41, "mean": -3.94}}, "HSE06": {"equal_mean_free_paths": {"field along a": -6.25, "field along c": -4.5, "mean": -5.67}, "equal_relaxation_times": {"field along a": -5.03, "field along c": -1.94, "mean": -4.0}}, "r²SCAN with spin–orbit coupling": {"equal_mean_free_paths": {"field along a": -6.62, "field along c": -9.09, "mean": -7.44}, "equal_relaxation_times": {"field along a": -3.83, "field along c": -5.56, "mean": -4.41}}}, "its_mean_for_equal_paths": {"sign": "All 5 methods with a value have it negative, though they share that assumption.", "range_across_methods_1e-10_m3_C": 2.5, "as_percent_of_their_mean_size": 44.0}, "from_that_mean": {"r²SCAN": {"sign": "as of electrons", "Hall_density_1e22_per_cm3": 1.21, "Hall_density_per_atom": 0.301, "Hall_mobility_for_each_nm_of_path_cm2_V_s": 2.2}, "PBEsol": {"sign": "as of electrons", "Hall_density_1e22_per_cm3": 1.26, "Hall_density_per_atom": 0.316, "Hall_mobility_for_each_nm_of_path_cm2_V_s": 2.23}, "LAK": {"sign": "as of electrons", "Hall_density_1e22_per_cm3": 1.17, "Hall_density_per_atom": 0.294, "Hall_mobility_for_each_nm_of_path_cm2_V_s": 2.3}, "HSE06": {"sign": "as of electrons", "Hall_density_1e22_per_cm3": 1.1, "Hall_density_per_atom": 0.275, "Hall_mobility_for_each_nm_of_path_cm2_V_s": 2.37}, "r²SCAN with spin–orbit coupling": {"sign": "as of electrons", "Hall_density_1e22_per_cm3": 0.839, "Hall_density_per_atom": 0.21, "Hall_mobility_for_each_nm_of_path_cm2_V_s": 2.79}}, "by_band_in_r²SCAN_for_equal_paths": {"about": "The bands near the Fermi level, upwards in energy, but for those with next to no part. Two that a screw axis sticks together on a face of the zone count as one.", "bands": [{"percent_of_the_conductivity": 80.4, "part_of_the_mean_Hall_coefficient_1e-10_m3_C": -0.182}, {"percent_of_the_conductivity": 19.6, "part_of_the_mean_Hall_coefficient_1e-10_m3_C": -4.99}]}, "magnetoresistance": {"about": "The rise of the resistivity in a field, in % and to no finer than 0.001, for equal paths. It depends only on the field times the path. A mean is over fields and currents along x, y and z. These values have no lab check.", "transverse_mean": {"r²SCAN": {"100 T nm": 6.1, "1000 T nm": 130.0}, "PBEsol": {"100 T nm": 6.5, "1000 T nm": 140.0}, "LAK": {"100 T nm": 6.6, "1000 T nm": 140.0}, "HSE06": {"100 T nm": 5.8, "1000 T nm": 120.0}, "r²SCAN with spin–orbit coupling": {"100 T nm": 5.0, "1000 T nm": 130.0}}, "longitudinal_mean": {"r²SCAN": {"100 T nm": 3.4, "1000 T nm": 45.0}, "PBEsol": {"100 T nm": 3.9, "1000 T nm": 51.0}, "LAK": {"100 T nm": 3.7, "1000 T nm": 48.0}, "HSE06": {"100 T nm": 3.3, "1000 T nm": 46.0}, "r²SCAN with spin–orbit coupling": {"100 T nm": 2.6, "1000 T nm": 41.0}}, "in_r²SCAN_at_100_T_nm": {"field along x": {"current along x": 4.3, "current along y": 8.6, "current along z": 3.3}, "field along y": {"current along x": 8.5, "current along y": 4.4, "current along z": 3.3}, "field along z": {"current along x": 6.5, "current along y": 6.5, "current along z": 1.6}}}, "Fermi_surface": {"r²SCAN": {"rho_lambda_1e-16_ohm_m2": {"along a": 30.4, "along c": 16.3, "mean": 23.6}, "mean_speed_1e5_m_s": 3.41, "ballistic_conductance_1e15_S_m2": {"(0001)": 0.403, "(10-10)": 0.271, "(11-20)": 0.269, "(10-11)": 0.352}}, "PBEsol": {"rho_lambda_1e-16_ohm_m2": {"along a": 28.5, "along c": 15.4, "mean": 22.2}, "mean_speed_1e5_m_s": 3.3, "ballistic_conductance_1e15_S_m2": {"(0001)": 0.426, "(10-10)": 0.288, "(11-20)": 0.287, "(10-11)": 0.375}}, "LAK": {"rho_lambda_1e-16_ohm_m2": {"along a": 29.2, "along c": 16.3, "mean": 23.1}, "mean_speed_1e5_m_s": 3.6, "ballistic_conductance_1e15_S_m2": {"(0001)": 0.406, "(10-10)": 0.281, "(11-20)": 0.278, "(10-11)": 0.356}}, "HSE06": {"rho_lambda_1e-16_ohm_m2": {"along a": 31.2, "along c": 16.3, "mean": 23.9}, "mean_speed_1e5_m_s": 3.7, "ballistic_conductance_1e15_S_m2": {"(0001)": 0.397, "(10-10)": 0.263, "(11-20)": 0.263, "(10-11)": 0.349}}, "r²SCAN with spin–orbit coupling": {"rho_lambda_1e-16_ohm_m2": {"along a": 36.5, "along c": 17.4, "mean": 26.7}, "mean_speed_1e5_m_s": 3.04, "ballistic_conductance_1e15_S_m2": {"(0001)": 0.369, "(10-10)": 0.229, "(11-20)": 0.228, "(10-11)": 0.318}}}, "at_0_K": {"Hall_coefficient_1e-10_m3_C": {"r²SCAN": {"equal_mean_free_paths": {"field along a": -6.54, "field along c": 10.4, "mean": -0.88}, "equal_relaxation_times": {"field along a": -4.96, "field along c": 3.35, "mean": -2.19}}}, "largest_change_of_a_component_with_finer_meshes_and_sheets_in_r²SCAN": {"equal_mean_free_paths": {"1e-10_m3_C": 0.067, "percent_of_the_largest_component": 0.6}, "equal_relaxation_times": {"1e-10_m3_C": 0.077, "percent_of_the_largest_component": 1.5}}}, "copper_calculated_likewise": {"Hall_coefficient_at_295_K_1e-10_m3_C": {"with_the_phonons'_scattering": {"r²SCAN": -0.399, "PBEsol": -0.389, "RPBE": -0.477}, "equal_mean_free_paths": {"r²SCAN": -0.357, "PBEsol": -0.358, "LAK": -0.35, "HSE06": -0.375}, "equal_relaxation_times": {"r²SCAN": -0.452, "PBEsol": -0.453, "LAK": -0.444, "HSE06": -0.472}}, "transverse_magnetoresistance_at_100_T_nm_percent": {"r²SCAN": 0.027, "PBEsol": 0.027, "LAK": 0.027, "HSE06": 0.028}}, "structure_in_r²SCAN": {"conventional_cell": {"lengths_A": [8.9161, 8.9161, 6.5366], "angles_deg": [90.0, 90.0, 120.0]}, "primitive_vectors_A": [[8.9161, 0.0, 0.0], [-4.4581, 7.7216, 0.0], [0.0, 0.0, 6.5366]], "fractional_sites": [["Lu", 0.3333, 0.6667, 0.0], ["Lu", 0.6667, 0.3333, 0.5], ["Lu", 0.6667, 0.3333, 0.0], ["Lu", 0.3333, 0.6667, 0.5], ["Lu", 0.2366, 0.0, 0.25], ["Lu", 0.0, 0.2366, 0.25], ["Lu", 0.7634, 0.7634, 0.25], ["Lu", 0.7634, 0.0, 0.75], ["Lu", 0.0, 0.7634, 0.75], ["Lu", 0.2366, 0.2366, 0.75], ["Ni", 0.0, 0.0, 0.0], ["Ni", 0.0, 0.0, 0.5], ["Pb", 0.6, 0.0, 0.25], ["Pb", 0.0, 0.6, 0.25], ["Pb", 0.4, 0.4, 0.25], ["Pb", 0.4, 0.0, 0.75], ["Pb", 0.0, 0.4, 0.75], ["Pb", 0.6, 0.6, 0.75]]}, "notes_on_the_results": {"doubts": ["In HSE06 the program warned of a possible lower state, with a gap or unpaired spins, though true metals can get that warning too. None was searched for.", "In r²SCAN, PBEsol, HSE06 and r²SCAN with spin–orbit coupling the Hall tensor's terms change sharply with energy, which our row of energies may not resolve, so at 295 K it may be 10% off or more."]}, "run_times": ["r²SCAN relaxation of the crystal, with a search for lower electronic states, in our DFT code (18 atoms): 344 s on 32 vCPUs (AMD EPYC 9755).", "r²SCAN Fermi sheets at 295 K, with their orbits in a magnetic field, in our DFT code, in which at least one calculation stopped for want of memory: 262 s on 16 vCPUs (AMD EPYC).", "r²SCAN Fermi sheets at 295 K, with their orbits in a magnetic field, in our DFT code (18 atoms): 391 s on 16 vCPUs (Intel Xeon).", "r²SCAN Fermi sheets at 0 K, with their orbits in a magnetic field, in our DFT code, 2 runs (18 atoms): 108 to 208 s each on 16 vCPUs (Intel Xeon).", "PBEsol Fermi sheets at 295 K, with their orbits in a magnetic field, in our DFT code, in which at least one calculation stopped for want of memory: 495 s on 16 vCPUs (Intel Xeon).", "PBEsol Fermi sheets at 295 K, with their orbits in a magnetic field, in our DFT code (18 atoms): 577 s on 16 vCPUs (Intel Xeon).", "LAK Fermi sheets at 295 K, with their orbits in a magnetic field, in our DFT code, in which at least one calculation stopped for want of memory: 202 s on 16 vCPUs (AMD EPYC).", "LAK Fermi sheets at 295 K, with their orbits in a magnetic field, in our DFT code (18 atoms): 283 s on 16 vCPUs (AMD EPYC 9755).", "HSE06 Fermi sheets at 295 K, with their orbits in a magnetic field, in our DFT code, in which at least one calculation stopped for want of memory: 446 s on 16 vCPUs (Intel Xeon).", "HSE06 Fermi sheets at 295 K, with their orbits in a magnetic field, in our DFT code (18 atoms): 637 s on 16 vCPUs (Intel Xeon).", "r²SCAN with spin–orbit coupling Fermi sheets at 295 K, with their orbits in a magnetic field, in our DFT code, in which at least one calculation stopped for want of memory: 2,957 s on 16 vCPUs (Intel Xeon).", "r²SCAN with spin–orbit coupling Fermi sheets at 295 K, with their orbits in a magnetic field, in our DFT code (18 atoms): 423 s on 16 vCPUs (Intel Xeon).", "r²SCAN Fermi sheets at 295 K, for the sum over their triangles, in our DFT code (18 atoms): 996 s on 16 vCPUs (AMD EPYC).", "PBEsol Fermi sheets at 295 K, for the sum over their triangles, in our DFT code (18 atoms): 1,921 s on 16 vCPUs (AMD EPYC).", "LAK Fermi sheets at 295 K, for the sum over their triangles, in our DFT code (18 atoms): 1,247 s on 16 vCPUs (AMD EPYC).", "HSE06 Fermi sheets at 295 K, for the sum over their triangles, in our DFT code (18 atoms): 3,271 s on 16 vCPUs (Intel Xeon).", "r²SCAN with spin–orbit coupling Fermi sheets at 295 K, for the sum over their triangles, in our DFT code, in which at least one calculation stopped for want of memory: 261 s on 16 vCPUs (AMD EPYC).", "r²SCAN with spin–orbit coupling Fermi sheets at 295 K, for the sum over their triangles, in our DFT code (18 atoms): 2,859 s on 32 vCPUs (AMD EPYC)."]}